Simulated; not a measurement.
{"formula": "MgTe2O5", "space_group": "Pbcn", "property": "shifts of the vibrations at Γ with pressure", "method": {"name": "harmonic modes at Γ, from force constants by perturbation theory in r²SCAN, in cells with 2% less and more volume, with the shape and atoms relaxed", "program": "The DFT code, with our own scripts for the modes and their slopes", "known_error": "In our tests on 14 insulators without moments, half of 62 measured slopes, all under 10 cm⁻¹ per GPa, were met within 0.4, and nine in ten within 1.1."}, "notes": ["A Grüneisen parameter is −d ln ν/d ln V, and a slope is that times the frequency over the bulk modulus, both at zero pressure and 0 K.", "Under 50 cm⁻¹ neither a Grüneisen parameter nor a slope counts as a value, since a small error in the forces can change them much.", "In our tests, two codes' Grüneisen parameters differed by up to 0.15 for lines above 170 cm⁻¹, and mostly by up to 0.4 for those from 90 to 150, and none under 90 was compared. For a line near 90 cm⁻¹ that pressure softens fast, they were −5.9 and −4.4.", "Polar modes are taken at their transverse frequencies.", "The values leave out spin–orbit coupling.", "The remaining notes are on the crystal's structure and ground state.", "The gap in r²SCAN is typically 20 to 30% too narrow, by our tests."], "values": {"highest_mode_slope_cm-1_per_GPa": 8.2, "highest_mode_gruneisen_parameter": 0.65, "least_gruneisen_parameter_of_modes_from_50_cm-1": -2.2, "modes": [{"frequency_cm-1": 41, "symmetry": "B1g", "allowed_in": "Raman", "gruneisen_parameter": null, "slope_cm-1_per_GPa": null, "kinetic_energy_and_motion": "Te 79%, O 19%; shifts Te₂O₅ groups"}, {"frequency_cm-1": 57, "symmetry": "B1u", "allowed_in": "infrared", "gruneisen_parameter": -2.2, "slope_cm-1_per_GPa": -1.9, "kinetic_energy_and_motion": "O 56%, Te 40%; shifts Te₂O₅ groups"}, {"frequency_cm-1": 61, "symmetry": "B3u", "allowed_in": "infrared", "gruneisen_parameter": 0.8, "slope_cm-1_per_GPa": 0.7, "kinetic_energy_and_motion": "Te 87%; shifts Te₂O₅ groups"}, {"frequency_cm-1": 71, "symmetry": "B3g", "allowed_in": "Raman", "gruneisen_parameter": 0.6, "slope_cm-1_per_GPa": 0.6, "kinetic_energy_and_motion": "Te 84%; shifts Te₂O₅ groups"}, {"frequency_cm-1": 83, "symmetry": "B3g", "allowed_in": "Raman", "gruneisen_parameter": 2.2, "slope_cm-1_per_GPa": 2.8, "kinetic_energy_and_motion": "Te 79%, O 19%; shifts Te₂O₅ groups"}, {"frequency_cm-1": 92, "symmetry": "B3u", "allowed_in": "infrared", "gruneisen_parameter": 1.9, "slope_cm-1_per_GPa": 2.7, "kinetic_energy_and_motion": "Te 69%, O 22%; turns Te₂O₅ groups"}, {"frequency_cm-1": 95, "symmetry": "B1u", "allowed_in": "infrared", "gruneisen_parameter": -1.4, "slope_cm-1_per_GPa": -2.0, "kinetic_energy_and_motion": "O 59%, Te 26%, Mg 15%; bends Te₂O₅ groups"}, {"frequency_cm-1": 99, "symmetry": "Ag", "allowed_in": "Raman", "gruneisen_parameter": 0.2, "slope_cm-1_per_GPa": 0.3, "kinetic_energy_and_motion": "O 54%, Te 43%"}, {"frequency_cm-1": 110, "symmetry": "Au", "allowed_in": "neither Raman nor infrared", "gruneisen_parameter": 0.9, "slope_cm-1_per_GPa": 1.6, "kinetic_energy_and_motion": "Te 75%, O 25%; shifts Te₂O₅ groups"}, {"frequency_cm-1": 116, "symmetry": "B2g", "allowed_in": "Raman", "gruneisen_parameter": 1.7, "slope_cm-1_per_GPa": 3.1, "kinetic_energy_and_motion": "Te 78%, O 21%; shifts Te₂O₅ groups"}, {"frequency_cm-1": 116, "symmetry": "B1g", "allowed_in": "Raman", "gruneisen_parameter": 0.7, "slope_cm-1_per_GPa": 1.2, "kinetic_energy_and_motion": "Te 54%, O 43%; shifts Te₂O₅ groups"}, {"frequency_cm-1": 119, "symmetry": "B3g", "allowed_in": "Raman", "gruneisen_parameter": 1.6, "slope_cm-1_per_GPa": 2.9, "kinetic_energy_and_motion": "Te 69%, O 29%; turns Te₂O₅ groups"}, {"frequency_cm-1": 121, "symmetry": "B1u", "allowed_in": "infrared", "gruneisen_parameter": 0.6, "slope_cm-1_per_GPa": 1.1, "kinetic_energy_and_motion": "Te 64%, O 29%; turns Te₂O₅ groups"}, {"frequency_cm-1": 121, "symmetry": "B1g", "allowed_in": "Raman", "gruneisen_parameter": -0.3, "slope_cm-1_per_GPa": -0.6, "kinetic_energy_and_motion": "O 58%, Te 42%; bends Te₂O₅ groups"}, {"frequency_cm-1": 127, "symmetry": "Au", "allowed_in": "neither Raman nor infrared", "gruneisen_parameter": 1.5, "slope_cm-1_per_GPa": 3.0, "kinetic_energy_and_motion": "Te 75%, O 22%; turns Te₂O₅ groups"}, {"frequency_cm-1": 133, "symmetry": "B2u", "allowed_in": "infrared", "gruneisen_parameter": 0.6, "slope_cm-1_per_GPa": 1.3, "kinetic_energy_and_motion": "Te 80%"}, {"frequency_cm-1": 134, "symmetry": "Ag", "allowed_in": "Raman", "gruneisen_parameter": 1.5, "slope_cm-1_per_GPa": 3.0, "kinetic_energy_and_motion": "Te 74%, O 26%; turns Te₂O₅ groups"}, {"frequency_cm-1": 136, "symmetry": "B3g", "allowed_in": "Raman", "gruneisen_parameter": 0.4, "slope_cm-1_per_GPa": 0.8, "kinetic_energy_and_motion": "O 86%"}, {"frequency_cm-1": 138, "symmetry": "B2g", "allowed_in": "Raman", "gruneisen_parameter": 1.5, "slope_cm-1_per_GPa": 3.2, "kinetic_energy_and_motion": "Te 67%, O 29%; turns Te₂O₅ groups"}, {"frequency_cm-1": 144, "symmetry": "B1g", "allowed_in": "Raman", "gruneisen_parameter": 0.8, "slope_cm-1_per_GPa": 1.8, "kinetic_energy_and_motion": "Te 58%, O 37%; turns Te₂O₅ groups"}, {"frequency_cm-1": 158, "symmetry": "B3u", "allowed_in": "infrared", "gruneisen_parameter": 0.7, "slope_cm-1_per_GPa": 1.6, "kinetic_energy_and_motion": "O 62%, Mg 26%"}, {"frequency_cm-1": 158, "symmetry": "Ag", "allowed_in": "Raman", "gruneisen_parameter": 0.5, "slope_cm-1_per_GPa": 1.2, "kinetic_energy_and_motion": "Te 78%, O 19%; bends Te₂O₅ groups"}, {"frequency_cm-1": 159, "symmetry": "B1u", "allowed_in": "infrared", "gruneisen_parameter": 0.8, "slope_cm-1_per_GPa": 2.1, "kinetic_energy_and_motion": "O 62%, Te 37%; turns Te₂O₅ groups"}, {"frequency_cm-1": 160, "symmetry": "Au", "allowed_in": "neither Raman nor infrared", "gruneisen_parameter": 0.7, "slope_cm-1_per_GPa": 1.6, "kinetic_energy_and_motion": "Te 75%, O 24%; bends Te₂O₅ groups"}, {"frequency_cm-1": 165, "symmetry": "B2g", "allowed_in": "Raman", "gruneisen_parameter": 1.3, "slope_cm-1_per_GPa": 3.3, "kinetic_energy_and_motion": "Te 75%, O 24%; bends Te₂O₅ groups"}, {"frequency_cm-1": 175, "symmetry": "B2u", "allowed_in": "infrared", "gruneisen_parameter": 1.1, "slope_cm-1_per_GPa": 3.0, "kinetic_energy_and_motion": "Te 53%, O 41%"}, {"frequency_cm-1": 183, "symmetry": "B3u", "allowed_in": "infrared", "gruneisen_parameter": 0.7, "slope_cm-1_per_GPa": 2.0, "kinetic_energy_and_motion": "O 92%; bends Te₂O₅ groups"}, {"frequency_cm-1": 186, "symmetry": "B3g", "allowed_in": "Raman", "gruneisen_parameter": 0.43, "slope_cm-1_per_GPa": 1.2, "kinetic_energy_and_motion": "O 88%"}, {"frequency_cm-1": 188, "symmetry": "B2u", "allowed_in": "infrared", "gruneisen_parameter": 1.1, "slope_cm-1_per_GPa": 3.2, "kinetic_energy_and_motion": "O 71%, Te 27%; bends Te₂O₅ groups"}, {"frequency_cm-1": 200, "symmetry": "B1g", "allowed_in": "Raman", "gruneisen_parameter": 0.96, "slope_cm-1_per_GPa": 2.9, "kinetic_energy_and_motion": "O 77%, Te 23%; turns Te₂O₅ groups"}, {"frequency_cm-1": 205, "symmetry": "B3u", "allowed_in": "infrared", "gruneisen_parameter": 0.1, "slope_cm-1_per_GPa": 0.3, "kinetic_energy_and_motion": "O 85%"}, {"frequency_cm-1": 217, "symmetry": "Au", "allowed_in": "neither Raman nor infrared", "gruneisen_parameter": 1.03, "slope_cm-1_per_GPa": 3.4, "kinetic_energy_and_motion": "O 67%, Mg 33%; bends Te₂O₅ groups"}, {"frequency_cm-1": 221, "symmetry": "Ag", "allowed_in": "Raman", "gruneisen_parameter": 0.59, "slope_cm-1_per_GPa": 2.0, "kinetic_energy_and_motion": "O 51%, Te 49%; bends Te₂O₅ groups"}, {"frequency_cm-1": 224, "symmetry": "B2g", "allowed_in": "Raman", "gruneisen_parameter": 0.62, "slope_cm-1_per_GPa": 2.1, "kinetic_energy_and_motion": "O 93%; bends Te₂O₅ groups"}, {"frequency_cm-1": 237, "symmetry": "B1g", "allowed_in": "Raman", "gruneisen_parameter": 0.44, "slope_cm-1_per_GPa": 1.6, "kinetic_energy_and_motion": "O 77%, Mg 20%; bends Te₂O₅ groups"}, {"frequency_cm-1": 245, "symmetry": "B1u", "allowed_in": "infrared", "gruneisen_parameter": 0.69, "slope_cm-1_per_GPa": 2.6, "kinetic_energy_and_motion": "O 78%, Mg 16%; bends Te₂O₅ groups"}, {"frequency_cm-1": 248, "symmetry": "Au", "allowed_in": "neither Raman nor infrared", "gruneisen_parameter": 0.36, "slope_cm-1_per_GPa": 1.4, "kinetic_energy_and_motion": "O 67%, Te 32%; bends Te₂O₅ groups"}, {"frequency_cm-1": 251, "symmetry": "B2g", "allowed_in": "Raman", "gruneisen_parameter": 0.26, "slope_cm-1_per_GPa": 1.0, "kinetic_energy_and_motion": "O 55%, Mg 29%, Te 15%; bends Te₂O₅ groups"}, {"frequency_cm-1": 252, "symmetry": "B3g", "allowed_in": "Raman", "gruneisen_parameter": 0.65, "slope_cm-1_per_GPa": 2.5, "kinetic_energy_and_motion": "O 70%, Mg 23%; bends Te₂O₅ groups"}, {"frequency_cm-1": 255, "symmetry": "B1u", "allowed_in": "infrared", "gruneisen_parameter": 0.76, "slope_cm-1_per_GPa": 3.0, "kinetic_energy_and_motion": "O 45%, Mg 39%, Te 17%"}, {"frequency_cm-1": 258, "symmetry": "B3g", "allowed_in": "Raman", "gruneisen_parameter": 0.3, "slope_cm-1_per_GPa": 1.2, "kinetic_energy_and_motion": "O 54%, Mg 40%"}, {"frequency_cm-1": 267, "symmetry": "Ag", "allowed_in": "Raman", "gruneisen_parameter": 0.25, "slope_cm-1_per_GPa": 1.0, "kinetic_energy_and_motion": "O 78%, Te 19%; bends Te₂O₅ groups"}, {"frequency_cm-1": 287, "symmetry": "Ag", "allowed_in": "Raman", "gruneisen_parameter": 1.45, "slope_cm-1_per_GPa": 6.3, "kinetic_energy_and_motion": "Mg 87%; stretches Mg–O"}, {"frequency_cm-1": 291, "symmetry": "B1g", "allowed_in": "Raman", "gruneisen_parameter": 1.33, "slope_cm-1_per_GPa": 5.9, "kinetic_energy_and_motion": "Mg 64%, O 31%"}, {"frequency_cm-1": 298, "symmetry": "B2u", "allowed_in": "infrared", "gruneisen_parameter": 0.3, "slope_cm-1_per_GPa": 1.4, "kinetic_energy_and_motion": "O 68%, Te 27%; bends Te₂O₅ groups"}, {"frequency_cm-1": 304, "symmetry": "B3u", "allowed_in": "infrared", "gruneisen_parameter": 1.25, "slope_cm-1_per_GPa": 5.8, "kinetic_energy_and_motion": "O 55%, Mg 40%"}, {"frequency_cm-1": 307, "symmetry": "B3u", "allowed_in": "infrared", "gruneisen_parameter": 0.82, "slope_cm-1_per_GPa": 3.9, "kinetic_energy_and_motion": "O 54%, Mg 28%, Te 18%; bends Te₂O₅ groups"}, {"frequency_cm-1": 311, "symmetry": "B2g", "allowed_in": "Raman", "gruneisen_parameter": 1.3, "slope_cm-1_per_GPa": 6.2, "kinetic_energy_and_motion": "Mg 61%, O 20%, Te 19%; stretches Mg–O"}, {"frequency_cm-1": 312, "symmetry": "B2u", "allowed_in": "infrared", "gruneisen_parameter": 1.57, "slope_cm-1_per_GPa": 7.5, "kinetic_energy_and_motion": "Mg 72%, O 24%; stretches Mg–O"}, {"frequency_cm-1": 314, "symmetry": "Au", "allowed_in": "neither Raman nor infrared", "gruneisen_parameter": 0.48, "slope_cm-1_per_GPa": 2.3, "kinetic_energy_and_motion": "O 77%, Mg 18%; bends Te₂O₅ groups"}, {"frequency_cm-1": 326, "symmetry": "B1u", "allowed_in": "infrared", "gruneisen_parameter": 0.83, "slope_cm-1_per_GPa": 4.1, "kinetic_energy_and_motion": "O 51%, Mg 44%"}, {"frequency_cm-1": 328, "symmetry": "B1g", "allowed_in": "Raman", "gruneisen_parameter": 1.23, "slope_cm-1_per_GPa": 6.2, "kinetic_energy_and_motion": "O 68%, Mg 26%; bends Te₂O₅ groups"}, {"frequency_cm-1": 331, "symmetry": "Ag", "allowed_in": "Raman", "gruneisen_parameter": 0.93, "slope_cm-1_per_GPa": 4.7, "kinetic_energy_and_motion": "O 99%; bends Te₂O₅ groups"}, {"frequency_cm-1": 344, "symmetry": "B3u", "allowed_in": "infrared", "gruneisen_parameter": 1.23, "slope_cm-1_per_GPa": 6.5, "kinetic_energy_and_motion": "Mg 55%, O 41%; stretches Mg–O"}, {"frequency_cm-1": 345, "symmetry": "B3g", "allowed_in": "Raman", "gruneisen_parameter": 1.3, "slope_cm-1_per_GPa": 6.9, "kinetic_energy_and_motion": "O 52%, Mg 38%; stretches Mg–O"}, {"frequency_cm-1": 360, "symmetry": "Au", "allowed_in": "neither Raman nor infrared", "gruneisen_parameter": 1.01, "slope_cm-1_per_GPa": 5.6, "kinetic_energy_and_motion": "O 62%, Mg 33%; stretches Mg–O"}, {"frequency_cm-1": 366, "symmetry": "B1u", "allowed_in": "infrared", "gruneisen_parameter": 1.31, "slope_cm-1_per_GPa": 7.3, "kinetic_energy_and_motion": "O 58%, Mg 32%; bends Te₂O₅ groups"}, {"frequency_cm-1": 367, "symmetry": "B3g", "allowed_in": "Raman", "gruneisen_parameter": 1.29, "slope_cm-1_per_GPa": 7.2, "kinetic_energy_and_motion": "Mg 77%, O 21%; stretches Mg–O"}, {"frequency_cm-1": 368, "symmetry": "B1g", "allowed_in": "Raman", "gruneisen_parameter": 1.21, "slope_cm-1_per_GPa": 6.8, "kinetic_energy_and_motion": "Mg 65%, O 31%"}, {"frequency_cm-1": 380, "symmetry": "B2u", "allowed_in": "infrared", "gruneisen_parameter": 0.27, "slope_cm-1_per_GPa": 1.6, "kinetic_energy_and_motion": "O 92%; bends Te₂O₅ groups"}, {"frequency_cm-1": 380, "symmetry": "B2g", "allowed_in": "Raman", "gruneisen_parameter": 0.94, "slope_cm-1_per_GPa": 5.5, "kinetic_energy_and_motion": "O 94%; bends Te₂O₅ groups"}, {"frequency_cm-1": 401, "symmetry": "Ag", "allowed_in": "Raman", "gruneisen_parameter": 1.13, "slope_cm-1_per_GPa": 7.0, "kinetic_energy_and_motion": "O 92%; bends Te₂O₅ groups"}, {"frequency_cm-1": 404, "symmetry": "B1u", "allowed_in": "infrared", "gruneisen_parameter": 1.59, "slope_cm-1_per_GPa": 9.8, "kinetic_energy_and_motion": "O 68%, Mg 29%; stretches Mg–O"}, {"frequency_cm-1": 411, "symmetry": "B2g", "allowed_in": "Raman", "gruneisen_parameter": 0.69, "slope_cm-1_per_GPa": 4.3, "kinetic_energy_and_motion": "O 95%; bends Te₂O₅ groups"}, {"frequency_cm-1": 413, "symmetry": "B1g", "allowed_in": "Raman", "gruneisen_parameter": 1.38, "slope_cm-1_per_GPa": 8.7, "kinetic_energy_and_motion": "O 81%; bends Te₂O₅ groups"}, {"frequency_cm-1": 417, "symmetry": "B3g", "allowed_in": "Raman", "gruneisen_parameter": 1.23, "slope_cm-1_per_GPa": 7.9, "kinetic_energy_and_motion": "O 86%; bends Te₂O₅ groups"}, {"frequency_cm-1": 418, "symmetry": "B3u", "allowed_in": "infrared", "gruneisen_parameter": 1.47, "slope_cm-1_per_GPa": 9.4, "kinetic_energy_and_motion": "O 78%, Mg 20%; bends Te₂O₅ groups"}, {"frequency_cm-1": 423, "symmetry": "Au", "allowed_in": "neither Raman nor infrared", "gruneisen_parameter": 0.9, "slope_cm-1_per_GPa": 5.8, "kinetic_energy_and_motion": "O 91%; bends Te₂O₅ groups"}, {"frequency_cm-1": 430, "symmetry": "Ag", "allowed_in": "Raman", "gruneisen_parameter": 0.0, "slope_cm-1_per_GPa": 0.0, "kinetic_energy_and_motion": "O 91%; stretches Te–O symmetrically"}, {"frequency_cm-1": 431, "symmetry": "B2u", "allowed_in": "infrared", "gruneisen_parameter": 0.98, "slope_cm-1_per_GPa": 6.5, "kinetic_energy_and_motion": "O 92%; bends Te₂O₅ groups"}, {"frequency_cm-1": 442, "symmetry": "B2u", "allowed_in": "infrared", "gruneisen_parameter": 0.51, "slope_cm-1_per_GPa": 3.5, "kinetic_energy_and_motion": "O 94%"}, {"frequency_cm-1": 444, "symmetry": "B2g", "allowed_in": "Raman", "gruneisen_parameter": 0.45, "slope_cm-1_per_GPa": 3.1, "kinetic_energy_and_motion": "O 87%; stretches Te–O symmetrically"}, {"frequency_cm-1": 485, "symmetry": "Au", "allowed_in": "neither Raman nor infrared", "gruneisen_parameter": 0.54, "slope_cm-1_per_GPa": 4.0, "kinetic_energy_and_motion": "O 84%; stretches Te–O symmetrically"}, {"frequency_cm-1": 509, "symmetry": "B3u", "allowed_in": "infrared", "gruneisen_parameter": 0.54, "slope_cm-1_per_GPa": 4.2, "kinetic_energy_and_motion": "O 95%; stretches Te–O antisymmetrically"}, {"frequency_cm-1": 518, "symmetry": "B3g", "allowed_in": "Raman", "gruneisen_parameter": 0.58, "slope_cm-1_per_GPa": 4.6, "kinetic_energy_and_motion": "O 96%; stretches Te–O antisymmetrically"}, {"frequency_cm-1": 575, "symmetry": "B1u", "allowed_in": "infrared", "gruneisen_parameter": 0.18, "slope_cm-1_per_GPa": 1.6, "kinetic_energy_and_motion": "O 89%; stretches Te–O antisymmetrically"}, {"frequency_cm-1": 576, "symmetry": "B1g", "allowed_in": "Raman", "gruneisen_parameter": 0.24, "slope_cm-1_per_GPa": 2.1, "kinetic_energy_and_motion": "O 94%; stretches Te–O antisymmetrically"}, {"frequency_cm-1": 670, "symmetry": "B1u", "allowed_in": "infrared", "gruneisen_parameter": 0.2, "slope_cm-1_per_GPa": 2.1, "kinetic_energy_and_motion": "O 91%; stretches Te–O"}, {"frequency_cm-1": 677, "symmetry": "B1g", "allowed_in": "Raman", "gruneisen_parameter": 0.15, "slope_cm-1_per_GPa": 1.6, "kinetic_energy_and_motion": "O 91%; stretches Te–O"}, {"frequency_cm-1": 677, "symmetry": "Ag", "allowed_in": "Raman", "gruneisen_parameter": 0.18, "slope_cm-1_per_GPa": 1.9, "kinetic_energy_and_motion": "O 90%; stretches Te–O"}, {"frequency_cm-1": 682, "symmetry": "Au", "allowed_in": "neither Raman nor infrared", "gruneisen_parameter": 0.14, "slope_cm-1_per_GPa": 1.4, "kinetic_energy_and_motion": "O 91%; stretches Te–O"}, {"frequency_cm-1": 686, "symmetry": "B2u", "allowed_in": "infrared", "gruneisen_parameter": 0.39, "slope_cm-1_per_GPa": 4.1, "kinetic_energy_and_motion": "O 88%; stretches Te–O antisymmetrically"}, {"frequency_cm-1": 699, "symmetry": "B3u", "allowed_in": "infrared", "gruneisen_parameter": 0.44, "slope_cm-1_per_GPa": 4.7, "kinetic_energy_and_motion": "O 88%; stretches Te–O antisymmetrically"}, {"frequency_cm-1": 711, "symmetry": "B3g", "allowed_in": "Raman", "gruneisen_parameter": 0.31, "slope_cm-1_per_GPa": 3.3, "kinetic_energy_and_motion": "O 91%; stretches Te–O antisymmetrically"}, {"frequency_cm-1": 739, "symmetry": "B1u", "allowed_in": "infrared", "gruneisen_parameter": 0.62, "slope_cm-1_per_GPa": 7.1, "kinetic_energy_and_motion": "O 91%; stretches Te–O"}, {"frequency_cm-1": 761, "symmetry": "B3u", "allowed_in": "infrared", "gruneisen_parameter": 0.38, "slope_cm-1_per_GPa": 4.5, "kinetic_energy_and_motion": "O 93%; stretches Te–O symmetrically"}, {"frequency_cm-1": 764, "symmetry": "Au", "allowed_in": "neither Raman nor infrared", "gruneisen_parameter": 0.67, "slope_cm-1_per_GPa": 7.9, "kinetic_energy_and_motion": "O 90%; stretches Te–O"}, {"frequency_cm-1": 777, "symmetry": "B2u", "allowed_in": "infrared", "gruneisen_parameter": 0.48, "slope_cm-1_per_GPa": 5.7, "kinetic_energy_and_motion": "O 93%; stretches Te–O symmetrically"}, {"frequency_cm-1": 780, "symmetry": "B1g", "allowed_in": "Raman", "gruneisen_parameter": 0.66, "slope_cm-1_per_GPa": 7.9, "kinetic_energy_and_motion": "O 93%; stretches Te–O"}, {"frequency_cm-1": 787, "symmetry": "B3g", "allowed_in": "Raman", "gruneisen_parameter": 0.57, "slope_cm-1_per_GPa": 6.9, "kinetic_energy_and_motion": "O 94%; stretches Te–O symmetrically"}, {"frequency_cm-1": 788, "symmetry": "B2g", "allowed_in": "Raman", "gruneisen_parameter": 0.21, "slope_cm-1_per_GPa": 2.5, "kinetic_energy_and_motion": "O 90%; stretches Te–O"}, {"frequency_cm-1": 805, "symmetry": "Ag", "allowed_in": "Raman", "gruneisen_parameter": 0.64, "slope_cm-1_per_GPa": 7.9, "kinetic_energy_and_motion": "O 93%; stretches Te–O"}, {"frequency_cm-1": 816, "symmetry": "B2g", "allowed_in": "Raman", "gruneisen_parameter": 0.65, "slope_cm-1_per_GPa": 8.2, "kinetic_energy_and_motion": "O 92%; stretches Te–O"}], "bulk_modulus_GPa": 65, "percent_change_of_axes_for_1_percent_of_volume": {"a": 0.31, "b": 0.33, "c": 0.36}}, "structure": {"cell": {"a": 7.291, "b": 10.697, "c": 5.988}, "sites": [["Mg", "4c", 0, 0.0574, 0.25], ["Te", "8d", 0.1347, 0.3455, 0.009], ["O", "4c", 0, 0.4372, 0.25], ["O", "8d", 0.1485, 0.066, 0.5504], ["O", "8d", 0.1897, 0.2051, 0.1832]], "relaxed_in": "r²SCAN", "starting_structure": "a measured one from the Crystallography Open Database"}, "ground_state": {"method": "r²SCAN", "program": "dft", "energy_above_hull_meV_per_atom": 10, "magnetic_order": "none"}, "notes_on_the_results": {"notes": ["A separate calculation of its harmonic spectrum, by frozen waves, found no imaginary mode at its own wavevectors."]}, "run_times": {"this_property": ["r²SCAN relaxation in a fixed cell, 6 runs (32 atoms, 80 k-points): from 23 s (4 steps) to 55 s (6 steps) on 16 vCPUs (AMD EPYC), summing to 3.8 min.", "r²SCAN DFPT Γ-point phonons with their ground state, 3 runs (32 atoms, 36 k-points): 85 s to 2.0 min each on 16 vCPUs (AMD EPYC), summing to 5.0 min.", "Together these used 2.3 vCPU-hours."]}}